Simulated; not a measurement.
{"formula": "C24H32CuN8O4S2", "space_group": "P-1", "property": "electric field gradients and quadrupole couplings", "method": {"name": "r²SCAN+rVV10", "program": "dft", "known_error": "In our tests on 74 crystals, none a known magnet or with a U, 83 quadrupole couplings lay typically 10% from the measured ones, but small ones can be far off, and in four salts with nearly degenerate d orbitals Fe's Mössbauer splittings were mostly 1.6 to 3 times too large."}, "notes": ["The gradients are for atoms at rest. Vzz is the tensor's principal value of largest size. A coupling is the size of eQVzz/h, for the isotope's tabulated quadrupole moment Q (Stone, IAEA, INDC(NDS)-0833, 2021). A site's number counts its element's sites in the structure's order.", "The gradients are those of the magnetic state, whose order, uneven filling of the orbitals or slight distortion can give a site a gradient or an asymmetry that the structure's symmetry forbids. Where it makes a site's atoms differ, the largest is given. An NQR line leaves out the hyperfine field of that order, which would split it.", "Our tests had no ²H, and no ¹⁴N in a molecule. Where water or a CH₃, NH₃ or NH₄ group turns, a measured coupling is an average, and can be far smaller.", "The remaining notes are on the crystal's structure and ground state.", "Without a U, the gap in r²SCAN+rVV10 of a compound with moments on an open d shell can be several times too narrow.", "r²SCAN+rVV10 can choose the wrong magnetic order, or give one to a crystal that really has none."], "caution": "Some of these results are doubtful; see the notes after them.", "values": {"sites": {"N1": {"Vzz_1e21_V_per_m2": -6.9, "asymmetry": 0.37, "isotope": "14N", "quadrupole_coupling_size_MHz": 3.41, "highest_NQR_line_MHz": 2.87}, "N2": {"Vzz_1e21_V_per_m2": -5.85, "asymmetry": 0.18, "isotope": "14N", "quadrupole_coupling_size_MHz": 2.89, "highest_NQR_line_MHz": 2.29}, "N3": {"Vzz_1e21_V_per_m2": -2.22, "asymmetry": 0.17, "isotope": "14N", "quadrupole_coupling_size_MHz": 1.1, "highest_NQR_line_MHz": 0.872}, "N4": {"Vzz_1e21_V_per_m2": -7.64, "asymmetry": 0.09, "isotope": "14N", "quadrupole_coupling_size_MHz": 3.78, "highest_NQR_line_MHz": 2.92}, "H1": {"Vzz_1e21_V_per_m2": 2.73, "asymmetry": 0.05, "isotope": "2H", "quadrupole_coupling_size_MHz": 0.188, "highest_NQR_line_MHz": 0.144}, "H2": {"Vzz_1e21_V_per_m2": 2.83, "asymmetry": 0.06, "isotope": "2H", "quadrupole_coupling_size_MHz": 0.195, "highest_NQR_line_MHz": 0.15}, "H3": {"Vzz_1e21_V_per_m2": 2.71, "asymmetry": 0.05, "isotope": "2H", "quadrupole_coupling_size_MHz": 0.187, "highest_NQR_line_MHz": 0.143}, "H4": {"Vzz_1e21_V_per_m2": 2.74, "asymmetry": 0.04, "isotope": "2H", "quadrupole_coupling_size_MHz": 0.189, "highest_NQR_line_MHz": 0.144}, "H5": {"Vzz_1e21_V_per_m2": 2.67, "asymmetry": 0.08, "isotope": "2H", "quadrupole_coupling_size_MHz": 0.184, "highest_NQR_line_MHz": 0.142}, "H6": {"Vzz_1e21_V_per_m2": 2.7, "asymmetry": 0.02, "isotope": "2H", "quadrupole_coupling_size_MHz": 0.187, "highest_NQR_line_MHz": 0.141}, "H7": {"Vzz_1e21_V_per_m2": 2.68, "asymmetry": 0.03, "isotope": "2H", "quadrupole_coupling_size_MHz": 0.185, "highest_NQR_line_MHz": 0.14}, "H8": {"Vzz_1e21_V_per_m2": 3.14, "asymmetry": 0.22, "isotope": "2H", "quadrupole_coupling_size_MHz": 0.217, "highest_NQR_line_MHz": 0.174}, "H9": {"Vzz_1e21_V_per_m2": 2.49, "asymmetry": 0.08, "isotope": "2H", "quadrupole_coupling_size_MHz": 0.172, "highest_NQR_line_MHz": 0.132}, "H10": {"Vzz_1e21_V_per_m2": 2.75, "asymmetry": 0.08, "isotope": "2H", "quadrupole_coupling_size_MHz": 0.19, "highest_NQR_line_MHz": 0.146}, "H11": {"Vzz_1e21_V_per_m2": 2.72, "asymmetry": 0.08, "isotope": "2H", "quadrupole_coupling_size_MHz": 0.188, "highest_NQR_line_MHz": 0.145}, "H12": {"Vzz_1e21_V_per_m2": 2.7, "asymmetry": 0.08, "isotope": "2H", "quadrupole_coupling_size_MHz": 0.187, "highest_NQR_line_MHz": 0.144}, "H13": {"Vzz_1e21_V_per_m2": 2.71, "asymmetry": 0.08, "isotope": "2H", "quadrupole_coupling_size_MHz": 0.188, "highest_NQR_line_MHz": 0.145}, "H14": {"Vzz_1e21_V_per_m2": 2.87, "asymmetry": 0.07, "isotope": "2H", "quadrupole_coupling_size_MHz": 0.198, "highest_NQR_line_MHz": 0.152}, "H15": {"Vzz_1e21_V_per_m2": 2.86, "asymmetry": 0.04, "isotope": "2H", "quadrupole_coupling_size_MHz": 0.198, "highest_NQR_line_MHz": 0.15}, "H16": {"Vzz_1e21_V_per_m2": 2.78, "asymmetry": 0.05, "isotope": "2H", "quadrupole_coupling_size_MHz": 0.192, "highest_NQR_line_MHz": 0.146}, "Cu": {"Vzz_1e21_V_per_m2": -11.3, "asymmetry": 0.39, "Vzz_axis": "at 90° to its shortest bond (to N)", "isotope": "63Cu", "quadrupole_coupling_size_MHz": 60.1, "highest_NQR_line_MHz": 30.8}, "C1": {"Vzz_1e21_V_per_m2": 3.61, "asymmetry": 0.74}, "C2": {"Vzz_1e21_V_per_m2": -0.89, "asymmetry": 0.81}, "C3": {"Vzz_1e21_V_per_m2": -2.69, "asymmetry": 0.79}, "C4": {"Vzz_1e21_V_per_m2": 0.77, "asymmetry": 0.8}, "C5": {"Vzz_1e21_V_per_m2": -2.87, "asymmetry": 0.26}, "C6": {"Vzz_1e21_V_per_m2": 3.36, "asymmetry": 0.56}, "C7": {"Vzz_1e21_V_per_m2": 3.32, "asymmetry": 0.29}, "C8": {"Vzz_1e21_V_per_m2": 3.22, "asymmetry": 0.09}, "C9": {"Vzz_1e21_V_per_m2": -3.18, "asymmetry": 0.04}, "C10": {"Vzz_1e21_V_per_m2": -2.65, "asymmetry": 0.96}, "C11": {"Vzz_1e21_V_per_m2": 3.33, "asymmetry": 0.23}, "C12": {"Vzz_1e21_V_per_m2": 3.41, "asymmetry": 0.14}, "O1": {"Vzz_1e21_V_per_m2": -15.5, "asymmetry": 0.12, "isotope": "17O", "quadrupole_coupling_size_MHz": 9.57, "highest_NQR_line_MHz": 2.86}, "O2": {"Vzz_1e21_V_per_m2": -13.7, "asymmetry": 0.4, "isotope": "17O", "quadrupole_coupling_size_MHz": 8.49, "highest_NQR_line_MHz": 2.47}, "S": {"Vzz_1e21_V_per_m2": 21.3, "asymmetry": 0.06, "isotope": "33S", "quadrupole_coupling_size_MHz": 35.8, "highest_NQR_line_MHz": 17.9}}}, "structure": {"cell": {"a": 7.328, "b": 9.121, "c": 10.389, "alpha": 79.72, "beta": 89.8, "gamma": 75.11}, "sites": [["N", "2i", 0.1257, 0.817, 0.5374], ["N", "2i", 0.159, 0.9548, 0.8458], ["N", "2i", 0.1898, 0.8444, 0.1161], ["N", "2i", 0.2346, 0.4218, 0.0152], ["H", "2i", 0.0455, 0.7112, 0.3433], ["H", "2i", 0.0635, 0.0838, 0.2526], ["H", "2i", 0.182, 0.3356, 0.2075], ["H", "2i", 0.1193, 0.4992, 0.6213], ["H", "2i", 0.1284, 0.6494, 0.9156], ["H", "2i", 0.2026, 0.2179, 0.6463], ["H", "2i", 0.2109, 0.4423, 0.4762], ["H", "2i", 0.2233, 0.7823, 0.4712], ["H", "2i", 0.2383, 0.2997, 0.8683], ["H", "2i", 0.1031, 0.5409, 0.1589], ["H", "2i", 0.3724, 0.5966, 0.958], ["H", "2i", 0.3459, 0.451, 0.1917], ["H", "2i", 0.2893, 0.5242, 0.8278], ["H", "2i", 0.3913, 0.9877, 0.9349], ["H", "2i", 0.3975, 0.0788, 0.2483], ["H", "2i", 0.4727, 0.8412, 0.5636], ["Cu", "1a", 0, 0, 0], ["C", "2i", 0.0491, 0.2062, 0.4791], ["C", "2i", 0.0719, 0.2851, 0.5914], ["C", "2i", 0.0839, 0.9148, 0.7444], ["C", "2i", 0.0889, 0.4487, 0.5384], ["C", "2i", 0.1939, 0.8687, 0.6412], ["C", "2i", 0.2178, 0.2947, 0.9741], ["C", "2i", 0.2148, 0.4375, 0.1515], ["C", "2i", 0.2572, 0.5554, 0.9235], ["C", "2i", 0.3023, 0.7795, 0.2012], ["C", "2i", 0.3409, 0.9556, 0.8491], ["C", "2i", 0.3834, 0.873, 0.643], ["C", "2i", 0.4565, 0.9178, 0.7476], ["O", "2i", 0.1782, 0.171, 0.4059], ["O", "2i", 0.1847, 0.1812, 0.0446], ["S", "2i", 0.4539, 0.6851, 0.32]], "relaxed_in": "r²SCAN+rVV10", "starting_structure": "a measured one from the Crystallography Open Database"}, "ground_state": {"method": "r²SCAN+rVV10", "program": "dft", "energy_above_hull_meV_per_atom": 180, "magnetic_order": "ferromagnetic", "kind_of_order_is_decided_in_this_method": false}, "notes_on_the_results": {"notes": ["By Löwdin's projections, Cu's d orbitals hold 9.28 electrons, and dxy + dx²−y² − (dxz + dyz)/2 − dz² is −0.60, with z along the axis of Vzz. These counts move charge from anions to cations, so they compare only between sites with like neighbours, and to about 0.03 electron. A positive imbalance makes Vzz more positive, but uneven p orbitals, which aren't counted, often outweigh it.", "Where the asymmetry is near 1, Vzz's sign and axis say little.", "The remaining notes are on the crystal's structure and ground state.", "Its volume ends 6% smaller than in the measured structure from which it began. The calculation leaves out thermal and zero-point expansion.", "The magnetic order is undecided, since the lowest states are too close to rank with confidence. The spins lie 7.3 Å or more apart and hardly couple, so they would be paramagnetic at all but the lowest temperatures.", "The gap depends on the order: in r²SCAN+rVV10 and on the same k-points, another state, with opposed spins and no net moment, has a gap that is 0.05 eV wider."]}, "run_times": {"this_property": ["r²SCAN+rVV10 single point with electric field gradients (71 atoms, 72 k-points, spin-polarised): 1.8 min on 16 vCPUs (AMD EPYC).", "r²SCAN+rVV10 single point (71 atoms, 72 k-points, spin-polarised): 2.1 min on 16 vCPUs (AMD EPYC).", "Together these used 62 vCPU-minutes."]}}